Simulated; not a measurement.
{"series": "Permittivity and gap: rutile TiO₂ with n times 1 In for Ti and 1 F for O, in the lowest arrangement found, stress-free", "what_changes": "the share", "about": "These values are gathered from the members' own records, and the series may have further members that aren't given here. A pair of members is compared in the methods that have both. The methods disagree on it if two put it in opposite orders, each by more than any stated margin, and it's otherwise too close to tell if one is within that margin. Signs are counted likewise. A percentage is null where the mean size is within the margin. Agreement between methods doesn't show that they're right.", "quantities": [{"quantity": "1000 over the mean static permittivity", "methods_and_checks": [{"for": ["n = 0"], "about": "DFT in VASP at 0 K, in small ordered cells, from structures that the learned potential PET-MAD proposed. Each functional has its own relaxations. A ferroelectric cell's permittivity is that of one frozen domain. So a dopant or strain that makes it more polar can lower it here, and yet raise it at room temperature, by bringing the Curie point nearer. No such permittivity has a check against measurements. Of the checks against measurements that bear on such cells, r²SCAN+rVV10 passed 1 and missed 2, as the members' records say. Undoped rutile TiO₂ is much too soft here. Its permittivity in r²SCAN+rVV10 is about 270 along a and 440 along c, against a measured 90 and 167 at room temperature, and 115 and 251 at 4 K (Samara and Peercy). So it probably turns polar too readily with strain or dopants. In PBEsol even the stress-free crystal distorts, by its vibration at (½, ½, ¼), which the real one doesn't."}, {"for": ["n = 1 in 16 formula units, Ti₁₅InO₃₁F", "n = 1 in 8 formula units, Ti₇InO₁₅F", "n = 2 in 8 formula units, Ti₆In₂O₁₄F₂"], "about": "DFT in VASP at 0 K, in small ordered cells, from structures that the learned potential PET-MAD proposed. Each functional has its own relaxations. A ferroelectric cell's permittivity is that of one frozen domain. So a dopant or strain that makes it more polar can lower it here, and yet raise it at room temperature, by bringing the Curie point nearer. No such permittivity has a check against measurements. Of the checks against measurements that bear on such cells, r²SCAN+rVV10 passed 1 and missed 3, as the members' records say. It missed the check of changes with doping and alloying. A doped cell is one arrangement in one shape of cell, either of which can decide the sign of a change. Undoped rutile TiO₂ is much too soft here. Its permittivity in r²SCAN+rVV10 is about 270 along a and 440 along c, against a measured 90 and 167 at room temperature, and 115 and 251 at 4 K (Samara and Peercy). So it probably turns polar too readily with strain or dopants. In PBEsol even the stress-free crystal distorts, by its vibration at (½, ½, ¼), which the real one doesn't."}], "members": [{"member": "n = 0", "note": "Its own record lists a doubt.", "r²SCAN+rVV10": 3.1, "PBEsol": 2.1, "LDA": 4.1}, {"member": "n = 1 in 16 formula units, Ti₁₅InO₃₁F", "note": "By formal charges, its ions' shifts give a polarisation in µC/cm² of 6.3 in r²SCAN+rVV10, 10.2 in PBEsol and 4.6 in the LDA. Its own record lists a doubt.", "r²SCAN+rVV10": 2.6, "LDA": 2.8}, {"member": "n = 1 in 8 formula units, Ti₇InO₁₅F", "note": "By formal charges, its ions' shifts give a polarisation in µC/cm² of 2.8 in r²SCAN+rVV10, 5.5 in PBEsol and 3 in the LDA. Its own record lists a doubt.", "r²SCAN+rVV10": 8.4, "LDA": 9.6}, {"member": "n = 2 in 8 formula units, Ti₆In₂O₁₄F₂", "note": "As the cell repeats, its added In atoms form endless sheets of sites under 4.7 Å apart. By formal charges, its ions' shifts give a polarisation in µC/cm² of 6.1 in r²SCAN+rVV10, 7.9 in PBEsol and 6.4 in the LDA.", "r²SCAN+rVV10": 18.8, "PBEsol": 18.0, "LDA": 20.6}]}, {"quantity": "the permittivity between fields of ±1 MV/cm along the most polarisable axis", "methods_and_checks": [{"for": ["n = 0"], "about": "DFT in VASP at 0 K, in small ordered cells, from structures that the learned potential PET-MAD proposed. Each functional has its own relaxations. Of the checks against measurements that bear on such cells, r²SCAN+rVV10 passed none and missed 1, as the members' records say."}, {"for": ["n = 1 in 16 formula units, Ti₁₅InO₃₁F", "n = 1 in 8 formula units, Ti₇InO₁₅F", "n = 2 in 8 formula units, Ti₆In₂O₁₄F₂"], "about": "DFT in VASP at 0 K, in small ordered cells, from structures that the learned potential PET-MAD proposed. Each functional has its own relaxations. Of the checks against measurements that bear on such cells, r²SCAN+rVV10 passed none and missed 1, as the members' records say. A doped cell is one arrangement in one shape of cell, either of which can decide the sign of a change."}], "members": [{"member": "n = 0", "note": "Its own record lists a doubt.", "r²SCAN+rVV10": 304.0, "PBEsol": 415.0, "LDA": 272.0}, {"member": "n = 1 in 16 formula units, Ti₁₅InO₃₁F", "note": "The field switches it in PBEsol. Its own record lists a doubt.", "r²SCAN+rVV10": 291.0, "PBEsol": 368.0, "LDA": 260.0}, {"member": "n = 1 in 8 formula units, Ti₇InO₁₅F", "note": "Its own record lists a doubt.", "r²SCAN+rVV10": 131.0, "PBEsol": 151.0, "LDA": 116.0}, {"member": "n = 2 in 8 formula units, Ti₆In₂O₁₄F₂", "note": "As the cell repeats, its added In atoms form endless sheets of sites under 4.7 Å apart.", "r²SCAN+rVV10": 58.9, "PBEsol": 61.5, "LDA": 53.5}], "agreement": {"margin": 8.2, "all methods": {"on_each_member's_sign": {"agree": 4, "disagree": 0}, "on_each_pair's_order": {"agree": 6, "disagree": 0}}, "PBEsol against r²SCAN+rVV10": {"on_each_member's_sign": {"agree": 4, "disagree": 0}, "on_each_pair's_order": {"agree": 6, "disagree": 0}, "mean_difference": 52.6, "mean_absolute_difference_as_percent_of_the_mean_size": 26.8, "mean_absolute_difference_in_changes_between_members_as_percent_of_their_mean_size": 42.7}, "LDA against r²SCAN+rVV10": {"on_each_member's_sign": {"agree": 4, "disagree": 0}, "on_each_pair's_order": {"agree": 6, "disagree": 0}, "mean_difference": -20.9, "mean_absolute_difference_as_percent_of_the_mean_size": 10.6, "mean_absolute_difference_in_changes_between_members_as_percent_of_their_mean_size": 10.7}}}, {"quantity": "the gap, in eV", "methods_and_checks": [{"for": ["n = 0"], "about": "DFT in VASP at 0 K, in small ordered cells, from structures that the learned potential PET-MAD proposed. Each functional has its own relaxations, but for the hybrids and any G₀W₀, which are on the r²SCAN+rVV10 structures. Of the checks against measurements that bear on such cells, HSE06 passed 1 and missed none, as the members' records say."}, {"for": ["n = 1 in 16 formula units, Ti₁₅InO₃₁F", "n = 1 in 8 formula units, Ti₇InO₁₅F", "n = 2 in 8 formula units, Ti₆In₂O₁₄F₂"], "about": "DFT in VASP at 0 K, in small ordered cells, from structures that the learned potential PET-MAD proposed. Each functional has its own relaxations, but for the hybrids and any G₀W₀, which are on the r²SCAN+rVV10 structures. Of the checks against measurements that bear on such cells, HSE06 passed 1 and missed none, as the members' records say. A doped cell is one arrangement in one shape of cell, either of which can decide the sign of a change."}], "members": [{"member": "n = 0", "note": "Its own record lists a doubt.", "r²SCAN+rVV10": 2.21, "PBEsol": 1.87, "LDA": 1.84, "HSE06": 3.4, "dielectric-dependent hybrid": 3.0, "G₀W₀": 3.56}, {"member": "n = 1 in 16 formula units, Ti₁₅InO₃₁F", "note": "Its own record lists a doubt.", "r²SCAN+rVV10": 2.31, "PBEsol": 1.96, "LDA": 1.92, "HSE06": 3.5, "dielectric-dependent hybrid": 3.18}, {"member": "n = 1 in 8 formula units, Ti₇InO₁₅F", "note": "Its own record lists a doubt.", "r²SCAN+rVV10": 2.46, "PBEsol": 2.12, "LDA": 2.06, "HSE06": 3.67, "dielectric-dependent hybrid": 3.46}, {"member": "n = 2 in 8 formula units, Ti₆In₂O₁₄F₂", "note": "As the cell repeats, its added In atoms form endless sheets of sites under 4.7 Å apart.", "r²SCAN+rVV10": 2.57, "PBEsol": 2.13, "LDA": 2.11, "HSE06": 3.83, "dielectric-dependent hybrid": 3.75}], "agreement": {"margin": 0.02, "all methods": {"on_each_member's_sign": {"agree": 4, "disagree": 0}, "on_each_pair's_order": {"agree": 5, "disagree": 0, "too_close_to_tell": 1}}, "PBEsol against r²SCAN+rVV10": {"on_each_member's_sign": {"agree": 4, "disagree": 0}, "on_each_pair's_order": {"agree": 5, "disagree": 0, "too_close_to_tell": 1}, "mean_difference": -0.367, "mean_absolute_difference_as_percent_of_the_mean_size": 15.4, "mean_absolute_difference_in_changes_between_members_as_percent_of_their_mean_size": 25.2}, "LDA against r²SCAN+rVV10": {"on_each_member's_sign": {"agree": 4, "disagree": 0}, "on_each_pair's_order": {"agree": 6, "disagree": 0}, "mean_difference": -0.405, "mean_absolute_difference_as_percent_of_the_mean_size": 17.0, "mean_absolute_difference_in_changes_between_members_as_percent_of_their_mean_size": 22.8}, "HSE06 against r²SCAN+rVV10": {"on_each_member's_sign": {"agree": 4, "disagree": 0}, "on_each_pair's_order": {"agree": 6, "disagree": 0}, "mean_difference": 1.21, "mean_absolute_difference_as_percent_of_the_mean_size": 50.8, "mean_absolute_difference_in_changes_between_members_as_percent_of_their_mean_size": 18.7}, "dielectric-dependent hybrid against r²SCAN+rVV10": {"on_each_member's_sign": {"agree": 4, "disagree": 0}, "on_each_pair's_order": {"agree": 6, "disagree": 0}, "mean_difference": 0.96, "mean_absolute_difference_as_percent_of_the_mean_size": 40.2, "mean_absolute_difference_in_changes_between_members_as_percent_of_their_mean_size": 105.7}}}]}